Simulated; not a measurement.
{"formula": "ZrRh2Cu", "space_group": "P4/mmm", "property": "electric field gradients and quadrupole couplings", "method": {"name": "r²SCAN", "program": "dft", "known_error": "In our tests on 74 crystals, 83 quadrupole couplings of various elements lay typically 10% from the measured ones, and within 25% four times in five, though small ones can be far off."}, "notes": ["The gradients are for atoms at rest. Vzz is the tensor's principal value of largest size. A coupling is the size of eQVzz/h, for the isotope's tabulated quadrupole moment Q (Stone, IAEA, INDC(NDS)-0833, 2021)."], "caution": "Some of these results are doubtful; see the notes after them.", "values": {"sites": {"Zr": {"Vzz_1e21_V_per_m2": -0.62, "asymmetry": 0.0, "isotope": "91Zr", "quadrupole_coupling_size_MHz": 2.65, "highest_NQR_line_MHz": 0.795}, "Rh": {"Vzz_1e21_V_per_m2": -7.94, "asymmetry": 0.02}, "Cu": {"Vzz_1e21_V_per_m2": -2.92, "asymmetry": 0.0, "Vzz_axis": "along c", "isotope": "63Cu", "quadrupole_coupling_size_MHz": 15.5, "highest_NQR_line_MHz": 7.77}}}, "structure": {"cell": {"a": 4.015, "c": 3.662}, "sites": [["Zr", "1a", 0, 0, 0], ["Rh", "2e", 0, 0.5, 0.5], ["Cu", "1c", 0.5, 0.5, 0]], "relaxed_in": "r²SCAN", "starting_structure": "a calculated one from the Alexandria database"}, "ground_state": {"method": "r²SCAN", "program": "dft", "energy_above_hull_meV_per_atom": 0, "magnetic_order": "none"}, "notes_on_the_results": {"notes": ["By Löwdin's projections, Cu's d orbitals hold 9.69 electrons, and dxy + dx²−y² − (dxz + dyz)/2 − dz² is −0.02, with z along the axis of Vzz. These counts move charge from anions to cations, so they compare only between sites with like neighbours, and to about 0.03 electron. A positive imbalance makes Vzz more positive, but uneven p orbitals, which aren't counted, often outweigh it.", "At Zr and Rh, a coarser mesh of k-points may change the gradient by up to a quarter, or by 0.04 × 10²¹ V/m² where it is small."]}, "run_times": {"this_property": ["r²SCAN single point with electric field gradients (4 atoms, 16,464 k-points): 15 s on 16 vCPUs (AMD EPYC).", "r²SCAN single point with electric field gradients (4 atoms, 6,400 k-points): 26 s on 4 vCPUs (AMD EPYC).", "r²SCAN single point (4 atoms, 3,528 k-points): 21 s on 4 vCPUs (AMD EPYC).", "Together these used 7.1 vCPU-minutes."]}}